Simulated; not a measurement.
{"formula": "SrP2", "space_group": "P2_1/c", "property": "point defect", "of": {"defect": "O on P's site", "site": ["P", "4e", 0.2912, 0.6319, 0.9345]}, "method": {"name": "DD-RSH-CAM supercell at one k-point, with the atoms held where r²SCAN left them after a search in PBEsol, and corrected for its size", "program": "VASP 6.6.1, with our DFT code for the band gap and the permittivities, and pydefect 0.10.1 for the correction", "known_error": "Seventeen donors' levels were 0.19 eV from measured ones on average, but the six deeper than 0.1 eV were 0.4 off and the worst 1.7."}, "notes": ["Charges from +1 to −1 were calculated, in a supercell of 54 atoms whose images lie 9.9 Å apart. There, at one mean-value k-point, away from Γ, VASP relaxed twelve defect structures with PBEsol, and then, with r²SCAN, the best at each charge that the defect held. A relaxation stops, often at its first step in the second functional, once it is predicted to gain under 4 meV more in the first or 8 meV in the second, and that gain is counted. One that runs out of steps may have up to 50 meV left. The size correction (after Kumagai and Oba) uses a static permittivity of 13.2 to 17.2 by axis. Of three sites it is on the one that is lowest at a charge of +1, by 0.06 and 0.14 eV in PBEsol. Its other charges were started only there, and on another site its levels may differ.", "Only the nearest neighbours are listed, so longer bonds may be left out."], "caution": "Some of these results are doubtful; see the notes after them.", "structure": {"cell": {"a": 6.152, "b": 11.947, "c": 7.499, "beta": 126.8}, "sites": [["Sr", "2a", 0, 0, 0], ["Sr", "4e", 0.2907, 0.1667, 0.6869], ["P", "4e", 0.1609, 0.6932, 0.3326], ["P", "4e", 0.2912, 0.6319, 0.9345], ["P", "4e", 0.4309, 0.6017, 0.2831]], "relaxed_in": "r²SCAN", "starting_structure": "a calculated one from the Materials Project"}, "values": {"host_band_gap_eV": 1.52, "stable_charges": null, "transition_levels": [{"charges": "+1/-1", "above_valence_band_eV": null, "below_conduction_band_eV": null}]}, "ground_state": {"method": "r²SCAN", "program": "our DFT code", "energy_above_hull_meV_per_atom": 0, "magnetic_order": "none"}, "notes_on_the_results": {"notes": ["VASP then ran DD-RSH-CAM on two of the defect's structures and on the perfect cell, with the atoms held. Those are the states that were stable in r²SCAN or might become so, and the hybrid hasn't tested any other charge. The valence-band top is the perfect cell's highest level, moved by r²SCAN's step from its k-point to the true top, and the gap of 1.5 eV is DD-RSH-CAM's by our DFT code. DD-RSH-CAM's share of exact exchange falls from 100% at short range to 12% at long range, which is the inverse of the crystal's electronic permittivity, and is half way between at 0.4 Å.", "As the Fermi level rises through the gap, the defect's charge seems to go from +1 to −1. (+1/−1) isn't settled: at a charge of 0, the search for a trapped hole found only one that is spread over many atoms, whose depth this method can't give. Whatever that state's energy, the charges +1 and −1 cross 0.74 eV above the valence-band top and 0.78 eV below the conduction-band bottom, so the acceptor level is at least that deep. The charge of +1 may not be stable at all, since the state at a charge of 0 may lie lower.", "Counting from the valence-band top, the study from r²SCAN's energies, in HSE06's gap of 1.5 eV, has (+1/−1) unsettled at 0.66 eV.", "At a charge of +1, it has 1 P at 1.63 Å, where P had 2 P at 2.21 to 2.24 Å (of which 1 P is now 3.11 Å away), and lies 1.4 Å off the site, and one P atom has moved 1.2 Å towards the defect's site. At a charge of −1, it has 1 P at 1.66 Å, where P had 2 P at 2.21 to 2.24 Å (of which 1 P is now 3.08 Å away), and lies 1.5 Å off the site, and one Sr atom has moved 0.8 Å towards the defect's site.", "At a charge of +1, DD-RSH-CAM leaves a force of 1.3 eV/Å, net of any in the perfect cell, on an atom, so that state might gain up to some tenths of an eV by relaxing.", "The remaining notes are on the crystal's structure and ground state.", "At its size, the gap in r²SCAN is typically 20 to 40% too narrow, by our tests, and can be under half the real one."]}, "run_times": {"this_property": ["Our DFT code, r²SCAN DFPT permittivity and Born charges with their ground state (18 atoms, 60 k-points, further k-points of its own for the field's response): 93 s on 16 vCPUs (AMD EPYC).", "Our DFT code, RPA@r²SCAN dielectric matrix at one q-point with its ground state (18 atoms, 3 k-points, 1,841 empty bands, 150 eV screening cutoff): 64 s on 16 vCPUs (AMD EPYC).", "Our DFT code, DD-RSH-CAM single point (18 atoms, 40 k-points): 1.9 min on 32 vCPUs (AMD EPYC).", "Our DFT code, DD-RSH-CAM's screened stand-in single point with band energies (18 atoms, 40 k-points, bands at 5 k-points): 2.5 min on 32 vCPUs (AMD EPYC).", "Our DFT code, r²SCAN single point (18 atoms, 20 k-points): 11 s on 4 vCPUs (AMD EPYC).", "Our DFT code, HSE06 single point with band energies (18 atoms, 40 k-points, bands at 5 k-points): 1.8 min on 32 vCPUs (AMD EPYC).", "Our DFT code, r²SCAN single point with band energies (18 atoms, 48 k-points, bands at 4 k-points): 16 s on 4 vCPUs (AMD EPYC).", "Our DFT code, r²SCAN DFPT Γ-point phonons, permittivity and Born charges with their ground state (18 atoms, 60 k-points, further k-points of its own for the field's response): 1.9 min on 16 vCPUs (AMD EPYC).", "pydefect, finite-size charge corrections, 13 runs: 2 to 3 s each on 4 vCPUs, summing to 30 s.", "Its runs, timed or not, include those on the perfect crystal, and the semilocal search for the defect's structures."]}}